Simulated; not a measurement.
{"formula": "Sr3GeP4", "space_group": "Pnma", "property": "band gap under pressure", "method": {"name": "r²SCAN+rVV10, from cells of slightly less and more volume with the shape and atoms relaxed, at 0 K", "program": "dft", "known_error": "In our tests of r²SCAN on nine mostly stiff crystals without moments, the gap's dE/d ln V was on average 1.0 eV from the measured one and its dE/dP 7 meV per GPa, though a soft crystal's error per GPa can be many times that."}, "caution": "The crystal's structure or ground state is in some doubt; see the notes after the results.", "structure": {"cell": {"a": 8.114, "b": 10.301, "c": 9.528}, "sites": [["Sr", "4c", 0.1626, 0.25, 0.0862], ["Sr", "8d", 0.0461, 0.5493, 0.3116], ["Ge", "4c", 0.2692, 0.25, 0.5469], ["P", "4c", 0.0408, 0.25, 0.4022], ["P", "4c", 0.1975, 0.25, 0.776], ["P", "8d", 0.1235, 0.5406, 0.9669]], "relaxed_in": "r²SCAN+rVV10", "starting_structure": "a calculated one from the Alexandria database"}, "values": {"gap_slope_with_pressure_meV_per_GPa": 49.4, "gap_slope_with_log_volume_eV": -2.33, "least_direct_gap_slope_with_log_volume_eV": -2.68, "hydrostatic_bulk_modulus_GPa": 47.3}, "ground_state": {"method": "r²SCAN+rVV10", "program": "dft", "energy_above_hull_meV_per_atom": 75, "band_gap_eV": 0.92, "magnetic_order": "none"}, "notes_on_the_results": {"notes": ["With 2% less and more volume (steps of 0.02 in ln V), and the shape and atoms relaxed, the pressure changes by +0.99 and −0.90 GPa, which is a bulk modulus of 47.3 GPa. Each 1% of volume changes a by 0.37%, b by 0.24% and c by 0.38%.", "The r²SCAN+rVV10 gap changes by +46 meV when squeezed and by −47 meV when stretched, so dE/d ln V is −2.33 eV and dE/dP is 49.4 meV per GPa.", "The least direct gap changes by +54 meV when squeezed and by −53 meV when stretched, so its dE/d ln V is −2.68 eV and its dE/dP is 56.8 meV per GPa.", "The remaining notes are on the crystal's structure and ground state.", "At its size, the gap in r²SCAN+rVV10 is typically 20 to 40% too narrow, by our tests, and can be under half the real one."]}, "run_times": {"this_property": ["r²SCAN+rVV10 relaxation in a fixed cell, 6 runs (32 atoms, 54 k-points): from 38 s (4 steps) to 66 s (6 steps) on 16 vCPUs (Intel Xeon), summing to 5.0 min.", "r²SCAN+rVV10 single point with band energies, 3 runs (32 atoms, 36 k-points): from 19 s (bands at 22 k-points) to 27 s (bands at 51 k-points) on 16 vCPUs (Intel Xeon), summing to 67 s.", "Together these used 97 vCPU-minutes."]}}